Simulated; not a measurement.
{"formula": "RbSbOSe", "space_group": "Cc", "property": "Bader charges", "method": {"name": "r²SCAN+rVV10, with Bader's analysis of the density", "program": "our DFT code", "known_error": "In our tests on over 100 crystals, our DFT code's and VASP's mean charges of an element differed by 0.01 e in the median, and by about 0.3 e at most, in perchlorates, where our DFT code's match a calculation with all the electrons."}, "notes": ["A Bader charge is not an oxidation state: in a salt it's usually smaller, and in an alloy it also counts how the atoms share the space.", "Our own script averages the atoms' charges, and gives any maximum of the density on a bond between two like atoms of a non-metal or metalloid to those atoms.", "The values leave out spin–orbit coupling.", "The remaining notes are on the crystal's structure and ground state.", "The gap in r²SCAN+rVV10 is typically 20 to 30% too narrow, by our tests.", "With spin–orbit coupling a gap in r²SCAN+rVV10 is usually too narrow, so it needn't be nearer the real one than the gap without."], "values": {"mean_charges_e": {"Rb": 0.83, "Sb": 1.46, "O": -1.29, "Se": -0.99}, "mean_basin_volumes_Å3": {"Rb": 28.4, "Sb": 25.8, "O": 17.3, "Se": 41.2}}, "structure": {"cell": {"a": 7.435, "b": 11.333, "c": 5.871, "beta": 113.4}, "sites": [["Rb", "4a", 0, 0.1314, 0], ["Sb", "4a", 0.0398, 0.4361, 0.7442], ["O", "4a", 0.2148, 0.4969, 0.0907], ["Se", "4a", 0.3119, 0.1159, 0.6549]], "relaxed_in": "r²SCAN+rVV10", "starting_structure": "a calculated one from the Open Quantum Materials Database"}, "ground_state": {"method": "r²SCAN+rVV10", "program": "our DFT code", "energy_above_hull_meV_per_atom": 39, "magnetic_order": "none"}, "run_times": {"this_property": ["Our DFT code, r²SCAN+rVV10 single point with Bader charges (8 atoms, 180 k-points): 47 s on 4 vCPUs (Intel Xeon)."]}}